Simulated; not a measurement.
{"formula": "Sr3CrN4", "space_group": "Pbca", "property": "relaxed structure and formation energy", "method": {"name": "r²SCAN", "program": "dft", "known_error": "On compounds other than oxides and halides in our tests, it missed measured formation enthalpies by 0.06 eV per atom and volumes by 1.6% on average. Its competing phases and elements may have used any of our builds. Put on one zero, their energies agreed within 0.13 meV per atom in nine of ten, but about one magnetic run in fifty ended in another state."}, "notes": ["A learned potential took the relaxation's first steps, and DFT finished it. No distortion of lower symmetry was looked for, except any that an order of spins or orbitals brings, so the crystal may be unstable against one.", "The hull is built from a list of measured and predicted phases of these elements, in the same method. Most of those were relaxed by a learned potential and then loosely by DFT, which in a few left the potential's cell as it was.", "In our tests the cohesive energies of 22 transition metals missed by 0.4 eV per atom on average, and a compound carries its elements' errors in proportion.", "A label such as Sr1 counts that element's sites, in the structure's order.", "The formation energy is relative to fcc Sr (ferromagnetic in r²SCAN, unlike the real metal; the moments lower that metal by about 8 meV per Sr atom), antiferromagnetic bcc Cr and N₂ molecules.", "Our list of phases has no other structure of this formula, so none was compared.", "The gap in r²SCAN is typically 20 to 30% too narrow, by our tests."], "structure": {"cell": {"a": 9.559, "b": 11.228, "c": 10.17}, "sites": [["Sr", "8c", 0.0292, 0.1061, 0.1279], ["Sr", "8c", 0.1275, 0.6443, 0.0272], ["Sr", "8c", 0.1971, 0.114, 0.7188], ["Cr", "8c", 0.1957, 0.1117, 0.4016], ["N", "8c", 0.0694, 0.011, 0.3464], ["N", "8c", 0.1205, 0.221, 0.497], ["N", "8c", 0.1886, 0.5338, 0.5024], ["N", "8c", 0.2143, 0.6728, 0.2692]], "relaxed_in": "r²SCAN", "before_relaxation": {"source": "a measured one from the Crystallography Open Database", "space_group": "Pbca", "cell": {"a": 9.565, "b": 11.168, "c": 10.198}, "sites": [["Sr", "8c", 0.0284, 0.1045, 0.1281], ["Sr", "8c", 0.1289, 0.6452, 0.0278], ["Sr", "8c", 0.1963, 0.1133, 0.7198], ["Cr", "8c", 0.1946, 0.1122, 0.4004], ["N", "8c", 0.0694, 0.0102, 0.3506], ["N", "8c", 0.1205, 0.2306, 0.4946], ["N", "8c", 0.1857, 0.5343, 0.5048], ["N", "8c", 0.2225, 0.6721, 0.2684]]}}, "values": {"formation_energy_eV_per_atom": -1.084, "energy_above_hull_meV_per_atom": 0, "cohesive_energy_eV_per_atom": 4.59, "band_gap_eV": 1.85, "gap_is_direct": true, "least_direct_gap_eV": 1.85, "density_g_per_cm3": 4.51, "volume_Å3_per_atom": 17.06, "magnetic_order": "none", "dimensions_of_bonding": 3, "is_polar": false, "nearest_neighbours_Å": {"Cr–N": 1.72, "Sr–N": 2.5}, "neighbours": {"Sr1": "6 N at 2.50 to 2.94 Å", "Sr2": "7 N (6 at 2.53 to 2.86 and 1 at 3.43 Å) and 2 Cr at 3.19 and 3.21 Å [1 more N at 3.67 Å]", "Sr3": "8 N at 2.59 to 3.46 Å and 2 Cr at 3.23 and 3.31 Å [1 more N at 4.14 Å]", "Cr": "4 N (1 at 1.72, 2 at 1.74 and 1 at 1.75 Å) [CrN₄ tetrahedron]", "N1": "1 Cr at 1.75 Å and 5 Sr at 2.50 to 2.98 Å", "N2 and N3": "1 Cr at 1.72 to 1.74 Å and 5 Sr (4 at 2.51 to 2.86 and 1 at 3.33 to 3.46 Å)", "N4": "1 Cr at 1.74 Å and 6 Sr at 2.59 to 3.43 Å"}, "shortest_distances_of_other_pairs_Å": {"Sr–Sr": 3.46}, "lowest_mixture_of_other_formulas": [{"formula": "Sr5Cr2N7", "space_group": "P-1", "share_of_atoms": 0.75, "formation_energy_eV_per_atom": -1.092, "structure_is_by_analogy": true}, {"formula": "Sr5CrN5", "space_group": "C2/m", "share_of_atoms": 0.196, "formation_energy_eV_per_atom": -0.972, "structure_is_by_analogy": true}, {"formula": "SrN2", "space_group": "I4/mmm", "share_of_atoms": 0.054, "formation_energy_eV_per_atom": -0.654, "structure_is_from": "the Materials Project"}], "energy_above_that_mixture_meV_per_atom": -39}, "measured": ["Measured at an unlisted temperature: a = 9.565 Å, b = 11.168 Å and c = 10.198 Å (Zeitschrift für Kristallographie - New Crystal Structures 218, 163, 2003; COD 8100364). The relaxed volume is 0.2% larger. In the measured cell, the relaxed fractional coordinates put every atom within 0.11 Å of its measured place.", "Measured: volume 17.02 Å³/atom (293 K, diffraction)."], "notes_on_the_results": {"notes": ["Through its 6 N, Sr1 shares faces with 3 Sr, edges with 5 Sr and 2 Cr, and corners with 7 Sr (Sr–N–Sr 129 to 162°) and 2 Cr. Through its 7 N, Sr2 shares faces with 3 Sr, edges with 5 Sr and 3 Cr, and corners with 10 Sr and 1 Cr. Through its 8 N, Sr3 shares faces with 4 Sr and 1 Cr, edges with 4 Sr and 2 Cr, and corners with 13 Sr and 1 Cr. Through its 4 N, Cr shares a face with 1 Sr, edges with 7 Sr, and corners with 4 Sr.", "The relaxed crystal is itself among the listed phases, one from the Materials Project, and the Materials Project or the COD lists a sample in its space group.", "No moments survive from a start with parallel spins.", "The band gap is direct, at Γ."]}, "run_times": {"relaxation_and_ground_state": ["The learned potential PET-OMat, first guess at the structure, which DFT may not use (64 atoms): 17 s on 4 vCPUs (Intel Xeon).", "r²SCAN single point, 2 runs (64 atoms): 2.7 min (8 k-points, spin-polarised) and 3.5 min (36 k-points) on 4 vCPUs (Intel Xeon).", "r²SCAN relaxation (64 atoms, 8 k-points, 5 steps): 53 s on 16 vCPUs (Intel Xeon).", "r²SCAN single point with band energies, 2 runs (64 atoms, 8 k-points): 15 s (bands at 5 k-points) and 45 s (bands at 46 k-points) on 16 vCPUs.", "Together these used 56 vCPU-minutes."]}}